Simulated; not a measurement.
{"series": "Reduction of Pt(IV) with only water's ligands, at a net charge of q, to Pt(II), with no proton", "what_changes": "the net charge q, by protons", "about": "These values are gathered from the members' own records, and the series may have further members that aren't given here. A pair of members is compared in the methods that have both. The methods disagree on it if two put it in opposite orders, each by more than any stated margin, and it's otherwise too close to tell if one is within that margin. Signs are counted likewise. A percentage is null where the mean size is within the margin. Agreement between methods doesn't show that they're right.", "quantities": [{"quantity": "standard potential against the hydrogen electrode, in V, with 12 outer waters", "methods_and_checks": ["Single points in def2-TZVPD and SMD water, with any CCSD(T) in a local approximation (DLPNO) and near its basis limit, on B3LYP-D4's structures and vibrations of the lowest forms that a learned potential proposed, at 25 °C. Any CCSD(T) has ωB97M-V's outer waters. All methods share their arrangements, which scatter by about 6 kJ/mol a solute, so small differences between members may be chance. Against 76 potentials that were measured, or follow from measured constants, ωB97M-V's values with 12 outer waters were 0.20 V off on average (34% of their mean size), with a mean error of +0.12. The other methods' average misses were: PBE0-D3(BJ) 0.19, r²SCAN-D4 0.31, CCSD(T) 0.08 (on 12). Between like-charged cases that differ only in the ion or the ligand, the 104 changes were off by 35% of their measured mean size, and 96% of the 83 of 0.2 V or more had the right sign. Within one oxidation state, the 46 changes were off by 14% of their measured mean size, and 100% of the 35 of 0.2 V or more had the right sign. The check of ωB97M-V, whose marks were 0.3 V, 50% and 85%, was passed."], "members": [{"member": "q = +2", "note": "[Pt(OH)₂(H₂O)₄]²⁺ + 2 e⁻ ⇌ [Pt(OH)₂(H₂O)₂] + 2 H₂O.", "ωB97M-V": 0.83, "PBE0-D3(BJ)": 0.88, "r²SCAN-D4": 0.63, "CCSD(T)": 0.83}, {"member": "q = +1", "note": "[Pt(OH)₃(H₂O)₃]⁺ + 2 e⁻ ⇌ [Pt(OH)₃(H₂O)]⁻ + 2 H₂O.", "ωB97M-V": 0.55, "PBE0-D3(BJ)": 0.6, "r²SCAN-D4": 0.38, "CCSD(T)": 0.51}, {"member": "q = 0", "note": "[Pt(OH)₄(H₂O)₂] + 2 e⁻ ⇌ [Pt(OH)₄]²⁻ + 2 H₂O.", "ωB97M-V": 0.4, "PBE0-D3(BJ)": 0.45, "r²SCAN-D4": 0.22, "CCSD(T)": 0.35}], "agreement": {"margin": 0.05, "all methods": {"on_each_member's_sign": {"agree": 3, "disagree": 0}, "on_each_pair's_order": {"agree": 3, "disagree": 0}}, "PBE0-D3(BJ) against ωB97M-V": {"on_each_member's_sign": {"agree": 3, "disagree": 0}, "on_each_pair's_order": {"agree": 3, "disagree": 0}, "mean_difference": 0.05, "mean_absolute_difference_as_percent_of_the_mean_size": 8.4, "mean_absolute_difference_in_changes_between_members_as_percent_of_their_mean_size": 0.0}, "r²SCAN-D4 against ωB97M-V": {"on_each_member's_sign": {"agree": 3, "disagree": 0}, "on_each_pair's_order": {"agree": 3, "disagree": 0}, "mean_difference": -0.183, "mean_absolute_difference_as_percent_of_the_mean_size": 30.9, "mean_absolute_difference_in_changes_between_members_as_percent_of_their_mean_size": 7.0}, "CCSD(T) against ωB97M-V": {"on_each_member's_sign": {"agree": 3, "disagree": 0}, "on_each_pair's_order": {"agree": 3, "disagree": 0}, "mean_difference": -0.03, "mean_absolute_difference_as_percent_of_the_mean_size": 5.1, "mean_absolute_difference_in_changes_between_members_as_percent_of_their_mean_size": 11.6}}}, {"quantity": "standard potential against the hydrogen electrode, in V, with no outer waters", "methods_and_checks": ["Single points in def2-TZVPD and SMD water, with any CCSD(T) in a local approximation (DLPNO) and near its basis limit, on B3LYP-D4's structures and vibrations of the lowest forms that a learned potential proposed, at 25 °C. Each species' form was chosen by ωB97M-V, allowing for outer waters, and so needn't be its lowest without them, or in another method. Against 76 potentials that were measured, or follow from measured constants, ωB97M-V's values with no outer waters were 0.47 V off on average (83% of their mean size), with a mean error of +0.43. The other methods' average misses were: PBE0-D3(BJ) 0.36, r²SCAN-D4 0.27, LC-ωPBE-D3(BJ) 0.44, CCSD(T) 0.29 (on 12). Between like-charged cases that differ only in the ion or the ligand, the 104 changes were off by 29% of their measured mean size, and 99% of the 83 of 0.2 V or more had the right sign. Within one oxidation state, the 46 changes were off by 18% of their measured mean size, and 100% of the 35 of 0.2 V or more had the right sign. The check of ωB97M-V, whose marks were 0.3 V, 50% and 85%, was missed."], "members": [{"member": "q = +2", "note": "[Pt(OH)₂(H₂O)₄]²⁺ + 2 e⁻ ⇌ [Pt(OH)₂(H₂O)₂] + 2 H₂O.", "ωB97M-V": 1.31, "PBE0-D3(BJ)": 1.13, "r²SCAN-D4": 0.94, "LC-ωPBE-D3(BJ)": 1.13, "CCSD(T)": 1.21}, {"member": "q = +1", "note": "[Pt(OH)₃(H₂O)₃]⁺ + 2 e⁻ ⇌ [Pt(OH)₃(H₂O)]⁻ + 2 H₂O.", "ωB97M-V": 0.82, "PBE0-D3(BJ)": 0.63, "r²SCAN-D4": 0.44, "LC-ωPBE-D3(BJ)": 0.64, "CCSD(T)": 0.68}, {"member": "q = 0", "note": "[Pt(OH)₄(H₂O)₂] + 2 e⁻ ⇌ [Pt(OH)₄]²⁻ + 2 H₂O.", "ωB97M-V": 0.51, "PBE0-D3(BJ)": 0.32, "r²SCAN-D4": 0.13, "LC-ωPBE-D3(BJ)": 0.33, "CCSD(T)": 0.36}], "agreement": {"margin": 0.05, "all methods": {"on_each_member's_sign": {"agree": 3, "disagree": 0}, "on_each_pair's_order": {"agree": 3, "disagree": 0}}, "PBE0-D3(BJ) against ωB97M-V": {"on_each_member's_sign": {"agree": 3, "disagree": 0}, "on_each_pair's_order": {"agree": 3, "disagree": 0}, "mean_difference": -0.187, "mean_absolute_difference_as_percent_of_the_mean_size": 21.2, "mean_absolute_difference_in_changes_between_members_as_percent_of_their_mean_size": 1.2}, "r²SCAN-D4 against ωB97M-V": {"on_each_member's_sign": {"agree": 3, "disagree": 0}, "on_each_pair's_order": {"agree": 3, "disagree": 0}, "mean_difference": -0.377, "mean_absolute_difference_as_percent_of_the_mean_size": 42.8, "mean_absolute_difference_in_changes_between_members_as_percent_of_their_mean_size": 1.2}, "LC-ωPBE-D3(BJ) against ωB97M-V": {"on_each_member's_sign": {"agree": 3, "disagree": 0}, "on_each_pair's_order": {"agree": 3, "disagree": 0}, "mean_difference": -0.18, "mean_absolute_difference_as_percent_of_the_mean_size": 20.5, "mean_absolute_difference_in_changes_between_members_as_percent_of_their_mean_size": 0.0}, "CCSD(T) against ωB97M-V": {"on_each_member's_sign": {"agree": 3, "disagree": 0}, "on_each_pair's_order": {"agree": 3, "disagree": 0}, "mean_difference": -0.13, "mean_absolute_difference_as_percent_of_the_mean_size": 14.8, "mean_absolute_difference_in_changes_between_members_as_percent_of_their_mean_size": 6.2}}}]}